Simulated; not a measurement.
{"formula": "Sr3MgGe2", "space_group": "Ibam", "property": "surface energy and band edges", "of": {"face": "(1 2 1)", "termination": "Sr, with Sr at 0.60 Å and SrMg at 0.85 Å beneath it as cut"}, "method": {"name": "r²SCAN on a slab, with HSE06 for the band edges that are marked so", "program": "dft", "known_error": "In our tests on ten faces, ionisation energies were on average 0.4 eV off in HSE06 and 0.8 in r²SCAN, and up to 1.1 and 1.7 too low (MgO), and seven faces' affinities 0.3 and 0.4 eV off on average, and up to 0.9 and 1.2; the surface energy is untested."}, "notes": ["The band edges are the crystal's own, and leave out the face's states in the gap.", "The slab is bare and stoichiometric. A learned potential (PET-OMat) chose its cut and starting positions, from which r²SCAN relaxed it, with its middle held. A reconstruction may have been missed."], "caution": "Some of these results are doubtful; see the notes after them.", "structure": {"cell": {"a": 7.493, "b": 14.792, "c": 6.805}, "sites": [["Sr", "4a", 0, 0, 0.25], ["Sr", "8j", 0.1779, 0.3161, 0], ["Mg", "4b", 0.5, 0, 0.25], ["Ge", "8j", 0.2195, 0.6097, 0]], "relaxed_in": "r²SCAN", "starting_structure": "a calculated one from the Alexandria database", "slab": {"atoms": 60, "thickness_A": 20.8, "surface_cell": {"a": 8.96, "b": 10.12, "gamma": 86.9}}}, "values": {"surface_energy_J_per_m2": 0.51, "ionisation_energy_eV": 2.29, "electron_affinity_eV": 1.58, "ionisation_energy_hse06_eV": 2.46, "electron_affinity_hse06_eV": 1.6, "gap_at_face_eV": 0.48, "empty_surface_states_below_conduction_bottom_eV": 0.22, "tensile_surface_stress_averaged_over_directions_N_per_m": 0.9, "outer_atoms_move_out_from_slab_middle_A": {"Sr": -0.8}}, "ground_state": {"method": "r²SCAN", "program": "dft", "energy_above_hull_meV_per_atom": 70, "magnetic_order": "none"}, "notes_on_the_results": {"notes": ["Relaxing moves Sr atoms by up to 3.0 Å, so the values are of a face that has rearranged, and may no longer end as it was cut.", "The cut breaks 8.8 Sr–Ge (3.15 to 3.59 Å) and 2.2 Mg–Ge (2.87 Å) bonds per nm², besides 9.9 Sr–Sr (3.40 to 4.07 Å), 6.6 Sr–Mg (3.47 Å) and 1.1 Mg–Mg (3.40 Å) contacts, for the two new faces together.", "Another cut of this face gives 0.58 J/m².", "The remaining notes are on the crystal's structure and ground state.", "At its size, the gap in r²SCAN is typically 20 to 40% too narrow, by our tests, and can be under half the real one."]}, "run_times": {"this_property": ["The learned potential PET-OMat, first guess at the structure, which DFT may not use (12 atoms): 9 s on 4 vCPUs (AMD EPYC).", "The learned potential PET-OMat, screening and relaxations of candidate slabs, 3 runs (at most 128 atoms): from 64 s (1 face) to 5.9 min (12 faces) on 16 vCPUs (AMD EPYC), summing to 8.6 min.", "r²SCAN relaxation in a fixed cell, 8 runs (cell with vacuum): from 14 s (24 atoms, 9 k-points, 4 steps) to 70 s (36 atoms, 9 k-points, 5 steps) on 16 vCPUs, summing to 6.1 min.", "r²SCAN single point, 6 runs: from 43 s (12 atoms, 100 k-points) to 1.9 min (24 atoms, 20 k-points, cell with vacuum) on 4 vCPUs (Intel Xeon), summing to 7.1 min.", "r²SCAN single point, 9 runs (cell with vacuum): from 10 s (36 atoms, 4 k-points) to 52 s (60 atoms, 12 k-points) on 16 vCPUs, summing to 3.4 min.", "r²SCAN single point with band energies, 4 runs (cell with vacuum): from 37 s (36 atoms, 20 k-points, bands at 16 k-points) to 3.2 min (60 atoms, 12 k-points, bands at 17 k-points) on 16 vCPUs, summing to 7.9 min.", "r²SCAN single point with band energies, 2 runs (12 atoms, 48 k-points, bands at 1 k-point): 12 to 31 s each on 4 vCPUs (Intel Xeon).", "HSE06 single point with band energies (12 atoms, 48 k-points, bands at 6 k-points): 54 s on 16 vCPUs (Intel Xeon).", "HSE06 single point, 4 runs (cell with vacuum): from 37 s (24 atoms, 9 k-points) to 76 s (36 atoms, 4 k-points) on 16 vCPUs, summing to 3.4 min.", "Together these used 8.6 vCPU-hours.", "These runs were for 4 cuts of its faces together."]}}